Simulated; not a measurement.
{"formula": "Ba3Pd2ThO9", "space_group": "P-3m1", "property": "effective masses", "method": {"name": "r²SCAN without spin–orbit coupling or phonons, as the bare bands' conductivity masses, averaged over each edge's carriers at 300 K", "program": "The DFT code and BoltzTraP2 26.3.1"}, "notes": ["A carrier's mass is the harmonic mean over directions.", "The distance to the next band is the least at one k-point, among the states within 0.1 eV of the edge.", "Spin–orbit coupling splits a degenerate valence top, and can make the holes' density-of-states mass lighter.", "In reality an actinide's 5f bands are much changed by spin–orbit coupling and by correlation, which are left out, so the figures for any edge that is made of them are only a rough guide."], "caution": "Some of these results are doubtful; see the notes after them.", "values": {"electron_mass_mₑ": 0.37, "electron_masses_by_direction_mₑ": {"in the ab plane": 0.35, "along c": 0.41}, "electron_density_of_states_mass_mₑ": 3.2, "effective_density_of_conduction_states_at_300_K_per_cm3": 1.4e+20, "conduction_bottom_at": "Γ", "distance_to_the_next_conduction_band_eV": 0.0, "hole_mass_mₑ": 4.1, "hole_masses_by_direction_mₑ": {"in the ab plane": 3.5, "along c": 6.2}, "hole_density_of_states_mass_mₑ": 5.7, "effective_density_of_valence_states_at_300_K_per_cm3": 3.5e+20, "valence_top_at": "Γ", "distance_to_the_next_valence_band_eV": 0.0}, "structure": {"cell": {"a": 5.873, "c": 7.388}, "sites": [["Ba", "1a", 0, 0, 0], ["Ba", "2d", "1/3", "2/3", 0.2927], ["Pd", "2d", "1/3", "2/3", 0.8382], ["Th", "1b", 0, 0, 0.5], ["O", "3e", 0.5, 0, 0], ["O", "6i", 0.1757, 0.8243, 0.6829]], "relaxed_in": "r²SCAN", "starting_structure": "a calculated one from the Alexandria database"}, "ground_state": {"method": "r²SCAN", "program": "dft", "energy_above_hull_meV_per_atom": 66, "magnetic_order": "none"}, "notes_on_the_results": {"notes": ["Two bands meet at the conduction bottom, to within 5 meV.", "Two bands meet at the valence top, to within 5 meV.", "The gap of these bands, 0.62 eV, is well under HSE06's with spin–orbit coupling, 1.78, so their edges may be other states than the real ones, or have other shapes.", "The remaining notes are on the crystal's structure and ground state.", "In our tests on compounds of Rh, Ir, Pd, Pt or Au with oxygen or a halogen, so narrow a gap in r²SCAN was typically 45 to 65% narrower than HSE06's, which may itself be too wide."], "on_the_method": {"known_error": "We have no test on bands as narrow as its holes', whose masses depend strongly on the functional, and whose real carriers often hop as small polarons."}}, "run_times": {"this_property": ["r²SCAN single point with band energies, 2 runs (15 atoms, 135 k-points): 10 s (bands at 1 k-point) and 14 s (bands at 38 k-points) on 4 vCPUs (Intel Xeon).", "r²SCAN single point with band energies, 5 runs (15 atoms, 135 k-points): from 14 s to 20 s (both of those: bands at 320 k-points) on 16 vCPUs (Intel Xeon), summing to 82 s.", "BoltzTraP2, band interpolation and Boltzmann transport (15 atoms, 7 bands, 742 irreducible k-points): 18 s on 4 vCPUs (AMD EPYC).", "Together these used 25 vCPU-minutes."]}}